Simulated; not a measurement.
{"material": "VPt₃ on InP(110)", "family": "metallic compounds on III–V and II–VI semiconductors", "design": {"semiconductor": "InP", "face": "(110)", "contact": "VPt3"}, "name": "VPt₃ on InP(110)", "semiconductor": "InP", "semiconductor_face": "(110)", "contact": "VPt3", "contact_structure": "relaxed from COD 2311011", "contact_space_group": "I4/mmm", "spin": "none, so any magnetic order is left out", "terminating_element": null, "segregated_element": null, "method": "Periodic cells of alternating semiconductor and contact, each with two interfaces and its own orientation of the contact, which takes the strain. The learned potential PET-MAD chose each cell's endings and arrangement. Our DFT code then relaxed all but the semiconductor's middle in r²SCAN (PAW, 480 eV). A barrier joins r²SCAN's Fermi level to the bulk's HSE06 band edges through the electrostatic potential in that middle, with spin–orbit coupling in the valence edge. It and the interface energy are means of the cell's two interfaces. The interface energy is against the bulk semiconductor and the strained contact, whose strain energy is the learned potential's, at the chemical potentials given, which are in the middle of any range that is left free, and against the pure element for any added atoms. That with no reservoir has each cell at the potentials that favour it least, of those that the two crystals allow. A relaxation has settled once its forces are under 0.12 eV/Å and the next step promises under 0.03 eV, or once they are under 0.35 eV/Å and two steps have gained under 0.03 eV.", "check_against_measurements": {"summary": "This method failed its comparison with measurements on such contacts. Against 47 published barriers of cleanly laid contacts on III–V crystals, nearly all pure metals and two on an antimony-covered face, it was 0.30 eV off (root mean square), and 0.19 eV too low on average. The difference between two contacts on one crystal was 0.22 eV off, which is worse than the 0.17 eV of predicting none, though the difference between two semiconductors under one metal did beat that. These compounds, the ordered alloys and interface energies are unchecked. So these values are this method's, and aren't known to be a real contact's.", "properties": {}}, "notes": ["every interface is clean and at 0 K; the search lets the outer 3 to 4 Å of each crystal mix, which for a reactive metal can take up most or all of the contact, as that may be only 11 Å thick", "the search is short and can miss the lowest arrangement, and the barriers have no image lowering or band bending", "the k-mesh is shifted to leave out the zone's centre, so states at a band's very edge aren't sampled; a negative barrier means that the Fermi level lies in the band, and its size is rough", "VASP supplied the band edges' small steps from the k-mesh to the true extrema, and the spin–orbit shift"], "caution": "Some of these results are doubtful; see the notes after them.", "electron_barrier_eV": 0.35, "hole_barrier_eV": 0.99, "hse06_band_gap_eV": 1.34, "interface_energy_J_per_m2": 0.14, "interface_energy_with_no_reservoir_J_per_m2": 0.73, "values_are": "means over the cells", "cells_without_a_result": 0, "barrier_standard_error_eV": 0.14, "barrier_standard_error_is": "from the 0.14 eV by which such a contact's cells usually scatter", "chemical_potentials_against_the_elements_eV": {"In": -0.38, "P": -0.38, "V": -0.98, "Pt": -0.33}, "cells": [{"contact_face": "(101)", "contact_strains_percent": [1.8, -4.4], "area_angstrom2": 49.3, "formula": "In26P27Pt37V9", "electron_barrier_eV": 0.35, "hole_barrier_eV": 0.99, "interface_energy_J_per_m2": 0.14, "k_mesh": [4, 4, 1], "largest_force_eV_per_angstrom": 0.065, "relaxation_settled": true, "thickest_mixed_layer_angstrom": 4.5, "contact_atoms": 46, "contact_atoms_over_3.6_angstrom_from_the_semiconductors": 18, "structure_from_the_learned_potential": {"lattice_angstrom": [[4.174, 5.904, 0.0], [-4.174, 5.904, 0.0], [-0.993, -4.281, 40.235]], "species": ["V", "V", "V", "Pt", "Pt", "Pt", "P", "Pt", "Pt", "P", "In", "Pt", "In", "Pt", "Pt", "P", "Pt", "Pt", "P", "In", "In", "P", "In", "P", "P", "In", "P", "In", "In", "P", "In", "In", "P", "P", "In", "In", "P", "P", "In", "In", "P", "P", "In", "In", "P", "P", "In", "In", "P", "P", "In", "In", "P", "P", "In", "P", "P", "In", "Pt", "P", "In", "P", "In", "Pt", "Pt", "Pt", "In", "In", "P", "P", "Pt", "Pt", "Pt", "Pt", "Pt", "V", "V", "V", "Pt", "Pt", "Pt", "Pt", "Pt", "Pt", "Pt", "Pt", "Pt", "V", "V", "V", "Pt", "Pt", "Pt", "Pt", "Pt", "Pt", "Pt", "Pt", "Pt"], "cartesian_positions_angstrom": [[-1.622, 2.125, -18.019], [-1.586, 6.197, -17.966], [2.546, 4.149, -17.877], [0.068, 8.123, -17.178], [-4.084, 6.059, -17.064], [-0.058, 4.063, -16.854], [-2.329, 4.252, -16.705], [1.661, 6.224, -16.178], [-2.405, 7.981, -16.132], [2.14, 4.218, -15.252], [-0.661, 1.837, -14.978], [0.364, 9.903, -14.991], [-0.406, 7.036, -14.55], [-0.123, 4.355, -13.853], [1.914, 6.172, -13.19], [-2.317, 4.055, -13.212], [-1.625, 9.109, -13.22], [0.201, 1.866, -12.409], [2.132, 8.098, -12.0], [-0.092, 11.056, -11.843], [-0.115, 5.653, -11.483], [-1.838, 7.594, -11.493], [2.057, 8.851, -9.451], [0.007, 10.347, -9.383], [0.024, 4.363, -9.322], [-2.035, 8.832, -9.308], [2.088, 7.378, -7.352], [4.179, 5.914, -7.306], [0.006, 5.898, -7.296], [-2.076, 7.352, -7.256], [-2.087, 8.855, -5.218], [-2.087, 2.952, -5.218], [0.0, 10.331, -5.218], [0.0, 4.428, -5.218], [-4.174, 5.904, -3.131], [0.0, 5.904, -3.131], [-2.087, 7.38, -3.131], [2.087, 7.38, -3.131], [-2.087, 8.855, -1.044], [-2.087, 2.952, -1.044], [0.0, 10.331, -1.044], [0.0, 4.428, -1.044], [-4.174, 5.904, 1.044], [0.0, 5.904, 1.044], [-2.087, 7.38, 1.044], [2.087, 7.38, 1.044], [-2.087, 8.855, 3.131], [-2.087, 2.952, 3.131], [0.0, 10.331, 3.131], [0.0, 4.428, 3.131], [-4.174, 5.904, 5.218], [0.0, 5.904, 5.218], [-2.087, 7.38, 5.218], [2.087, 7.38, 5.218], [2.055, 3.01, 7.256], [0.026, 10.314, 7.271], [-0.044, 4.449, 7.36], [2.067, 8.744, 7.388], [0.176, 6.498, 8.59], [-1.618, 7.631, 9.411], [-0.069, 11.168, 9.626], [1.743, 7.62, 9.831], [-0.219, 4.558, 10.341], [-2.439, 6.393, 11.14], [2.071, 5.775, 11.28], [1.671, 9.438, 11.269], [-0.944, 8.923, 11.631], [-0.286, 1.933, 12.372], [-2.846, 5.183, 13.184], [0.574, 5.655, 13.084], [1.582, 3.605, 13.614], [1.328, 7.836, 13.511], [-1.352, 7.004, 13.731], [-1.093, 3.963, 14.285], [3.507, 5.792, 14.322], [0.774, 5.768, 15.386], [0.84, 1.84, 15.371], [0.679, 9.629, 15.3], [-1.748, 5.778, 16.187], [2.453, 3.836, 16.186], [2.459, 7.723, 16.042], [-0.082, 7.748, 16.888], [-0.098, 11.697, 17.046], [-0.099, 3.776, 16.967], [-2.567, 7.74, 17.922], [1.563, 5.8, 17.953], [-2.615, 3.784, 17.882], [-0.93, 1.827, 18.764], [-0.941, 5.757, 18.746], [-0.915, 9.73, 18.825], [-3.436, 5.779, 19.673], [0.768, 3.793, 19.626], [0.754, 7.756, 19.643], [-1.756, 7.739, 20.551], [2.415, 5.763, 20.594], [-1.757, 3.822, 20.472], [-0.12, 1.811, 21.431], [-0.131, 5.774, 21.348], [-0.095, 9.716, 21.468]]}, "structure_relaxed_in_r2scan": {"lattice_angstrom": [[4.174, 5.904, 0.0], [-4.174, 5.904, 0.0], [-1.17, -4.319, 40.328]], "species": ["V", "V", "V", "Pt", "Pt", "Pt", "P", "Pt", "Pt", "P", "In", "Pt", "In", "Pt", "Pt", "P", "Pt", "Pt", "P", "In", "In", "P", "In", "P", "P", "In", "P", "In", "In", "P", "In", "In", "P", "P", "In", "In", "P", "P", "In", "In", "P", "P", "In", "In", "P", "P", "In", "In", "P", "P", "In", "In", "P", "P", "In", "P", "P", "In", "Pt", "P", "In", "P", "In", "Pt", "Pt", "Pt", "In", "In", "P", "P", "Pt", "Pt", "Pt", "Pt", "Pt", "V", "V", "V", "Pt", "Pt", "Pt", "Pt", "Pt", "Pt", "Pt", "Pt", "Pt", "V", "V", "V", "Pt", "Pt", "Pt", "Pt", "Pt", "Pt", "Pt", "Pt", "Pt"], "cartesian_positions_angstrom": [[-1.462, 2.186, -18.114], [-1.424, 6.223, -18.104], [2.679, 4.197, -18.064], [0.211, 8.101, -17.292], [-3.87, 6.086, -17.131], [-0.068, 4.162, -16.759], [-2.321, 4.255, -16.743], [1.852, 6.187, -16.33], [-2.269, 8.188, -16.247], [1.887, 4.325, -15.049], [-0.495, 1.747, -15.021], [0.313, 9.855, -15.088], [-0.37, 7.006, -14.728], [-0.291, 4.356, -13.834], [1.821, 6.088, -13.278], [-2.492, 3.965, -13.234], [-1.606, 8.98, -13.26], [0.185, 1.874, -12.435], [2.094, 8.014, -12.056], [-0.158, 11.069, -11.854], [-0.182, 5.638, -11.5], [-1.878, 7.568, -11.441], [2.044, 8.831, -9.49], [-0.021, 10.339, -9.387], [-0.011, 4.371, -9.318], [-2.075, 8.845, -9.285], [2.071, 7.384, -7.36], [4.161, 5.909, -7.312], [-0.011, 5.901, -7.291], [-2.097, 7.353, -7.249], [-2.087, 8.855, -5.218], [-2.087, 2.952, -5.218], [0.0, 10.331, -5.218], [0.0, 4.428, -5.218], [-4.174, 5.904, -3.131], [0.0, 5.904, -3.131], [-2.087, 7.38, -3.131], [2.087, 7.38, -3.131], [-2.087, 8.855, -1.044], [-2.087, 2.952, -1.044], [0.0, 10.331, -1.044], [0.0, 4.428, -1.044], [-4.174, 5.904, 1.044], [0.0, 5.904, 1.044], [-2.087, 7.38, 1.044], [2.087, 7.38, 1.044], [-2.087, 8.855, 3.131], [-2.087, 2.952, 3.131], [0.0, 10.331, 3.131], [0.0, 4.428, 3.131], [-4.174, 5.904, 5.218], [0.0, 5.904, 5.218], [-2.087, 7.38, 5.218], [2.087, 7.38, 5.218], [2.066, 2.976, 7.281], [0.028, 10.297, 7.269], [-0.028, 4.458, 7.342], [2.087, 8.724, 7.416], [0.19, 6.437, 8.679], [-1.576, 7.668, 9.486], [-0.055, 11.12, 9.635], [1.708, 7.63, 9.884], [-0.218, 4.581, 10.499], [-2.504, 6.409, 11.166], [2.129, 5.825, 11.342], [1.624, 9.455, 11.305], [-0.963, 8.951, 11.692], [-0.318, 1.971, 12.404], [-2.907, 5.231, 13.208], [0.495, 5.628, 13.064], [1.554, 3.607, 13.661], [1.317, 7.808, 13.601], [-1.366, 7.045, 13.752], [-1.13, 4.041, 14.209], [3.469, 5.803, 14.328], [0.777, 5.772, 15.395], [0.856, 1.812, 15.388], [0.678, 9.631, 15.32], [-1.749, 5.775, 16.187], [2.453, 3.84, 16.209], [2.458, 7.718, 16.095], [-0.093, 7.751, 16.926], [-0.092, 11.698, 17.062], [-0.1, 3.77, 16.979], [-2.578, 7.747, 17.922], [1.556, 5.787, 17.937], [-2.615, 3.776, 17.864], [-0.939, 1.831, 18.753], [-0.952, 5.754, 18.721], [-0.914, 9.718, 18.804], [-3.45, 5.784, 19.698], [0.769, 3.81, 19.666], [0.756, 7.73, 19.673], [-1.757, 7.765, 20.547], [2.42, 5.759, 20.642], [-1.784, 3.808, 20.455], [-0.114, 1.823, 21.407], [-0.154, 5.763, 21.348], [-0.096, 9.72, 21.502]]}}], "notes_on_the_results": {"notes": ["in its cell the two crystals have mixed, so the interface isn't abrupt: the barrier there is that of the mixed layer found, and not of the contact's own crystal and face, and the interface energy includes the heat of that reaction, as far as this thin cell and short search let it go", "the search could add or remove atoms at the chemical potentials given, as if from a reservoir, and the interface energy includes what that gained; had the two crystals been their only source, with pure elements left over, the same cells would give 0.73 J/m², or less if those elements reacted in turn"]}, "run_times": ["structure search with the learned potential PET-MAD (99 atoms): 562 s on 16 vCPUs (AMD EPYC).", "r²SCAN relaxation in our DFT code (99 atoms): 164 s on 16 vCPUs (AMD EPYC).", "r²SCAN single point in our DFT code (99 atoms): 341 s on 16 vCPUs (AMD EPYC)."]}